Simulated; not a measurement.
{"formula": "Rb2BaPt2(CN)8", "space_group": "P4/mmm", "property": "band gap", "method": {"name": "HSE06, without phonons or spin–orbit coupling, but for the values that name the coupling", "program": "dft", "known_error": "In our tests on nine compounds of Pd, Pt or Ir without moments, none an oxide, fluoride or chloride, HSE06 missed the measured gap by 0.3 eV on average, either way."}, "notes": ["The change that spin–orbit coupling makes to the gap is from HSE06 made self-consistent with it."], "structure": {"cell": {"a": 7.819, "c": 6.968}, "sites": [["Rb", "2e", 0, 0.5, 0.5], ["Ba", "1a", 0, 0, 0], ["Pt", "2h", 0.5, 0.5, 0.2443], ["C", "8r", 0.3211, 0.3211, 0.2414], ["N", "8r", 0.216, 0.216, 0.2383]], "relaxed_in": "r²SCAN", "starting_structure": "a measured one from the Crystallography Open Database"}, "values": {"band_gap_eV": 2.78, "gap_type": "direct", "valence_top_at": "Γ", "conduction_bottom_at": "Γ", "least_direct_gap_eV": 2.78, "band_gap_with_spin_orbit_eV": 2.61, "least_direct_gap_with_spin_orbit_eV": 2.61}, "ground_state": {"method": "r²SCAN", "program": "dft", "energy_above_hull_meV_per_atom": 39, "band_gap_eV": 2.01, "band_gap_with_spin_orbit_eV": 1.86, "magnetic_order": "none"}, "notes_on_the_results": {"notes": ["The valence bands are as high at M, to within 0.01 eV."]}, "run_times": {"this_property": ["HSE06 single point with band energies, 2 runs (21 atoms): 25 s (3×3×3 k-mesh, bands at 1 k-point) and 33 s (36 k-points, bands at 2 k-points) on 16 vCPUs (AMD EPYC).", "HSE06+SOC single point with band energies (21 atoms, 3×3×3 k-mesh, bands at 1 k-point): 3.5 min on 16 vCPUs (AMD EPYC).", "Together these used 71 vCPU-minutes."]}}